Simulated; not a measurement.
{"material": "amorphous Zr₆₆Si₁₅Al₁₀Ti₉ oxide", "nominal_atomic_percent": {"Al": 3.39, "O": 66.1, "Si": 5.08, "Ti": 3.05, "Zr": 22.37}, "how_its_cells_were_made": "The learned potential PET-MAD-S 1.6 cooled 6 melts of about 101 atoms (starting temperature 3300 to 4100 K) at 73 to 90 K/ps, with its pressure corrected to DFT's, to 45% of their starting temperature, and then to 300 K in a few ps. VASP, in r²SCAN+rVV10 without spin, then relaxed each glass's atoms and volume at 0 K. Springs kept the hot anions from pairing. So fast a quench leaves more disorder than a real glass has, and the composition may really crystallise or unmix.", "cell": "Number 5 of 6. One cell's values scatter about the glass's.", "atoms_in_the_cell": {"Al": 4, "O": 68, "Si": 5, "Ti": 3, "Zr": 23}, "structure": {"method": "A learned potential's quench, last relaxed in r²SCAN+rVV10 by our DFT code.", "cubic_cell_side_angstrom": 10.932, "positions_angstrom": {"Al": [[9.57, 0.64, 0.02], [3.09, 4.61, 9.27], [6.89, 0.47, 6.36], [4.16, 9.93, 5.42]], "O": [[3.75, 8.99, 1.56], [1.08, 9.36, 3.88], [9.24, 8.11, 4.3], [1.94, 3.14, 3.78], [0.46, 6.14, 8.34], [7.38, 1.67, 5.15], [5.95, 10.02, 0.39], [7.78, 9.9, 5.96], [8.32, 8.04, 8.01], [9.6, 10.49, 3.98], [7.46, 5.6, 3.7], [0.3, 3.34, 1.78], [4.8, 8.95, 4.11], [8.27, 1.92, 10.04], [8.95, 4.7, 1.42], [6.39, 4.98, 1.06], [5.2, 4.81, 4.83], [6.96, 1.28, 7.94], [4.35, 0.52, 2.22], [1.35, 0.94, 2.33], [4.43, 8.48, 8.38], [6.58, 9.45, 8.98], [6.02, 1.9, 0.59], [1.26, 8.45, 1.41], [4.29, 6.38, 2.76], [6.71, 7.87, 2.63], [5.46, 10.37, 6.44], [4.48, 3.19, 2.46], [7.55, 7.13, 10.69], [1.16, 7.59, 6.35], [9.71, 6.34, 6.47], [4.64, 0.37, 9.48], [10.06, 8.36, 9.81], [0.21, 5.59, 10.84], [2.57, 10.6, 10.65], [10.89, 0.71, 9.76], [2.68, 5.38, 5.16], [10.24, 9.43, 6.32], [10.44, 2.07, 3.95], [10.4, 10.2, 1.0], [1.49, 3.89, 9.24], [6.07, 6.42, 8.25], [7.37, 2.92, 2.87], [3.09, 5.8, 7.9], [9.98, 3.84, 8.95], [0.77, 1.0, 6.55], [2.43, 1.57, 8.72], [7.25, 7.16, 5.65], [4.72, 4.15, 8.79], [4.79, 7.19, 6.13], [0.53, 3.73, 6.52], [1.03, 9.19, 8.32], [7.15, 10.78, 2.92], [2.96, 9.36, 6.55], [9.69, 7.17, 1.88], [8.37, 10.36, 10.43], [6.68, 3.94, 6.83], [2.48, 8.01, 10.09], [9.48, 2.05, 7.19], [4.97, 7.39, 0.04], [3.48, 2.1, 0.23], [9.05, 1.63, 1.4], [7.3, 4.24, 9.78], [2.94, 10.91, 4.6], [1.98, 5.62, 2.18], [3.58, 5.37, 10.76], [8.92, 4.08, 5.3], [10.66, 5.76, 4.08]], "Si": [[0.19, 4.92, 9.39], [0.82, 2.35, 2.93], [4.59, 1.95, 1.45], [9.11, 9.49, 5.16], [3.24, 1.02, 9.97]], "Ti": [[8.86, 6.32, 4.92], [8.15, 8.59, 9.78], [10.2, 2.79, 5.71]], "Zr": [[5.69, 5.61, 10.17], [6.31, 8.31, 7.23], [1.26, 10.12, 5.87], [2.54, 10.35, 2.69], [7.76, 6.39, 1.64], [3.09, 7.0, 1.08], [7.71, 3.26, 0.74], [7.98, 3.12, 8.26], [0.87, 5.68, 5.79], [10.36, 7.87, 7.78], [6.98, 3.73, 4.68], [5.73, 9.63, 2.32], [10.89, 5.29, 1.87], [0.53, 2.05, 8.32], [6.68, 0.5, 9.89], [8.45, 1.22, 3.26], [3.33, 4.58, 3.43], [4.98, 5.26, 7.0], [2.62, 7.8, 7.92], [4.4, 9.21, 10.25], [0.83, 9.43, 10.43], [5.63, 6.94, 4.21], [10.5, 8.9, 2.54]]}}, "density": {"method": "The volume that VASP's r²SCAN+rVV10 gave after the learned potential's quench.", "known_error": "It was 4% from the measured density (root mean square) in 45 oxide glasses and dense films.", "g_per_cm3": 4.55}, "thermal_conductivity": {"method": "Calculated by the harmonic theory of Allen and Feldman, in r²SCAN+rVV10 without spin, by our plane-wave PAW DFT code. That relaxed the cell's atoms again at its volume, to 0.003 eV/Å, and found its force constants by perturbation theory, at 500 eV and Γ. They were interpolated to 4×4×4 wavevectors, with the long-ranged forces of the Born charges. A mode's diffusivity sums its couplings to the others by the heat flux, and we gave that sum's delta function a Gaussian's standard deviation of 1.2 meV, which is four spacings of the lower half of the modes. The modes have Bose–Einstein statistics, and the structure is frozen at every temperature. Anharmonicity, the long free paths of sound waves, any electrons' heat and a film's interfaces are left out.", "known_error": "It usually reads low, and it failed its check on films. For about 55 bulk oxide glasses at room temperature, it gave a median 0.8 of the measured value, and 0.65 to 1.1 for eight in ten. About a quarter of those were measured as diffusivities, which we multiplied by our own heat capacities. For 19 oxide and nitride films the median was 0.8 too, but that range was 0.5 to 1.6, and it predicted the changes between one laboratory's films no better than assuming none. In–Zn and In–Ga–Zn oxides read 0.45 to 0.75, and no oxide of Hf or Zr could be checked. Other temperatures are nearly unchecked, and the cold values can be much lower still, as Si₃N₄'s was at 100 K.", "at_300_k_w_per_m_k": 0.961, "along_x_y_and_z_at_300_k_w_per_m_k": [1.05, 0.892, 0.936], "by_temperature_w_per_m_k": {"100 K": 0.464, "150 K": 0.657, "200 K": 0.794, "250 K": 0.891, "300 K": 0.961, "400 K": 1.05, "500 K": 1.1, "600 K": 1.13}}, "dielectric_response": {"method": "Perturbation theory in r²SCAN+rVV10 by our DFT code, on a shifted 2×2×2 mesh, with the ions' part from the harmonic modes at Γ. One soft mode can dominate that part in a cell.", "known_error": "These weren't themselves checked against measurements. In 356 oxide cells both constants were a median 2% above those of a method in VASP, whose static constant erred by about 25% against measured oxides. That one was 1.6 to 1.8 times too high for five of nine films with much La or Zr, and only 0.4 to 0.6 of the four highest measured constants, those of Nb₂O₅, SrTa₂O₆, LaLuO₃ and a bismuth borate.", "electronic_dielectric_constant": 4.05, "static_dielectric_constant": 16.2, "mean_born_charges_e": {"Al": 3.0, "O": -2.35, "Si": 3.63, "Ti": 4.5, "Zr": 5.04}}, "run_times": ["r²SCAN+rVV10 relaxation, perturbation theory with a field and Allen–Feldman sums in our DFT code (103 atoms): 551 s on 16 vCPUs (AMD EPYC)."]}